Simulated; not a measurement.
{"formula": "Ti4Cr2Si5", "space_group": "Ibam", "property": "orbital make-up of the electronic states", "method": {"name": "r²SCAN, with Löwdin's projections of the states", "program": "our DFT code", "known_error": "In our tests on 61 crystals, our DFT code and VASP agreed within 0.05 eV on a centre and 1 point on a share nine times in ten, but another choice of orbitals often changes a share by 10 to 60% of itself, and typically moves a centre by 0.1 eV, or by 0.3 for an early metal's d and 0.7 for a metal's p."}, "notes": ["Our DFT code projects the states on free atoms' orbitals, made orthogonal by Löwdin's method, and our own script averages over energy, so counts and shares are approximate.", "A shell's centre is the mean energy of the middle 80% of its filled states, over all its element's atoms, and its marks are the means around their 10% and 90% points. Its count includes its share of the bonds, so a formally empty shell has one too.", "Energies are from the Fermi level, and states are counted down to −17 eV. A shell may have gaps between its marks, so its centre is a mean and needn't be a level. Weight in a distant band can pull a mark far out, and the centre too.", "Densities of states are of both spins, and are converged to about 5%, except beside narrow peaks and in dips. Those at the Fermi level are averaged over about 0.1 eV, so beside a steep edge they take in its tail.", "The rest of the states lies in shells that aren't named, such as most elements' outer s, or in no orbital, as between the atoms. Most metals' empty p shells aren't projected on, so their neighbours' counts and shares take in part of that weight.", "The remaining notes are on the crystal's structure and ground state.", "r²SCAN puts the magnetic metals Cr, Fe and Co too low in energy beside many of their compounds, so one that has been made can seem unstable, most of all where that element is among its competing phases.", "r²SCAN can give a metal moments that are too large, or that the real one lacks, and can choose the wrong order."], "values": {"filled_shells": {"Ti 3d": {"electrons_per_atom": 3.1, "centre_eV": -1.95, "lower_mark_eV": -5.5, "upper_mark_eV": -0.4}, "Cr 3d": {"electrons_per_atom": 5.3, "centre_eV": -2.34, "lower_mark_eV": -5.0, "upper_mark_eV": -0.6}, "Si 3p": {"electrons_per_atom": 3.0, "centre_eV": -3.71, "lower_mark_eV": -7.5, "upper_mark_eV": -1.6}}, "states_at_the_fermi_level_per_eV_per_atom": 0.51, "mean_states_per_eV_per_atom_in_ranges_from_the_fermi_level": {"−1.5 to 0 eV": 0.59, "−0.3 to 0 eV": 0.53, "0 to 0.3 eV": 0.52, "0 to 1.5 eV": 0.78}, "shares_at_the_fermi_level_percent": {"Ti 3d": 54, "Cr 3d": 32, "Si 3p": 8, "the rest": 6}, "states_at_the_fermi_level_per_eV_per_atom_of_its_element": {"Ti 3d": 0.76, "Cr 3d": 0.9, "Si 3p": 0.088}}, "structure": {"cell": {"a": 7.718, "b": 16.117, "c": 4.884}, "sites": [["Ti", "8j", 0.1112, 0.1416, 0], ["Ti", "8j", 0.2446, 0.4359, 0], ["Cr", "8g", 0, 0.3093, 0.25], ["Si", "4a", 0, 0, 0.25], ["Si", "8j", 0.0849, 0.5669, 0], ["Si", "8j", 0.2038, 0.7835, 0]], "relaxed_in": "r²SCAN", "starting_structure": "a calculated one from the Alexandria database"}, "ground_state": {"method": "r²SCAN", "program": "our DFT code", "energy_above_hull_meV_per_atom": 18, "magnetic_order": "antiferromagnetic"}, "notes_on_the_results": {"notes": ["Within 1.5 eV of the Fermi level the density of states, per eV and atom and averaged over about 0.1 eV, is highest (1.09) at +1.10 eV. Within 1.5 eV of the Fermi level it is lowest (0.50) at −1.15 eV."]}, "run_times": {"this_property": ["Our DFT code, r²SCAN single point with density of states (44 atoms, 105 k-points, 504-point k-mesh for the density of states, spin-polarised): 4.3 min on 16 vCPUs (AMD EPYC)."]}}